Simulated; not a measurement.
{"formula": "Ge7Si25", "space_group": "P1", "property": "spin–orbit splittings at the band edges", "method": {"name": "r²SCAN with spin–orbit coupling", "program": "dft", "known_error": "In our tests on 11 semiconductors with no atom heavier than tellurium, r²SCAN's split-off energies were typically 5% under the measured ones (in Carrier and Wei, arXiv:cond-mat/0403409), while its gaps are usually too narrow, and its spin splittings have had only one test against measurement (Sakano et al., arXiv:1205.3005)."}, "notes": ["The bands, and so the gap, were made self-consistent with spin–orbit coupling, with no atom moved.", "Coordinates of k are in the reciprocal axes of the conventional cell."], "caution": "Some of these results are doubtful; see the notes after them.", "structure": {"cell": {"a": 6.721, "b": 6.722, "c": 15.523, "alpha": 90, "beta": 90, "gamma": 70.53}, "sites": [["Ge", "1a", 0, 0, 0], ["Ge", "1a", 0.0003, 0.5004, 0.1248], ["Ge", "1a", 0.3725, 0.873, 0.7513], ["Ge", "1a", 0.3789, 0.8723, 0.2521], ["Ge", "1a", 0.8712, 0.3775, 0.2544], ["Ge", "1a", 0.8729, 0.3722, 0.751], ["Ge", "1a", 0.9951, 0.9949, 0.2534], ["Si", "1a", -0.0001, 0.4999, 0.3804], ["Si", "1a", -0.0005, 0.4994, 0.625], ["Si", "1a", -0.0003, 0.4998, 0.8767], ["Si", "1a", 0.3733, 0.3736, 0.3782], ["Si", "1a", 0.373, 0.3732, 0.6259], ["Si", "1a", 0.3732, 0.3735, 0.8771], ["Si", "1a", 0.3729, 0.8734, 0.5022], ["Si", "1a", 0.3786, 0.8727, 0.0012], ["Si", "1a", 0.3792, 0.3729, 0.1258], ["Si", "1a", 0.4953, 0.4953, 0.2525], ["Si", "1a", 0.4949, 0.4948, 0.7514], ["Si", "1a", 0.5003, 0.0002, 0.1249], ["Si", "1a", 0.4998, -0.0002, 0.3795], ["Si", "1a", 0.4995, -0.0004, 0.625], ["Si", "1a", 0.4999, -0.0003, 0.8775], ["Si", "1a", 0.5, 0.4998, 0.0009], ["Si", "1a", 0.4995, 0.4995, 0.5021], ["Si", "1a", 0.8705, 0.8768, 0.1257], ["Si", "1a", 0.8716, 0.3773, 0.9991], ["Si", "1a", 0.8722, 0.8719, 0.3808], ["Si", "1a", 0.8722, 0.8718, 0.8747], ["Si", "1a", 0.8733, 0.3726, 0.5026], ["Si", "1a", 0.8728, 0.8726, 0.6259], ["Si", "1a", 0.9948, 0.9947, 0.7506], ["Si", "1a", 0.9995, 0.9994, 0.503]], "relaxed_in": "r²SCAN", "starting_structure": "a calculated one from the Open Quantum Materials Database"}, "values": {"r²SCAN_gap_without_the_coupling_eV": 0.71, "r²SCAN_gap_with_the_coupling_eV": 0.68, "valence_top_at": "Γ", "conduction_bottom_at": "near k = (0.43, 0.57, 0.29)", "valence_spin_splitting_meV": 0, "valence_spin_splitting_coefficient_α_eV_Å": "under 0.05", "conduction_spin_splitting_meV": 1}, "ground_state": {"method": "r²SCAN", "program": "dft", "energy_above_hull_meV_per_atom": 6, "magnetic_order": "none"}, "notes_on_the_results": {"notes": ["Without the coupling, the valence edge at Γ has three levels within 49 meV. With it, the second pair of levels there lies 33 meV lower than the first, and the third 130 meV lower. The closest fit to one threefold level has a split-off energy of 108 meV. That doesn't count as a value, since without the coupling another level lies only 227 meV beyond them, and may be among those pairs.", "Without the coupling, the conduction edge isn't a threefold level that lies clear of the other bands, so it gets no split-off energy.", "Spins at the valence edge: the band's two branches lie within 1 meV of each other. Near Γ they have no splitting that is linear in k, or one with a coefficient under 0.05 eV Å. The fit gives about 0.022, which is too small to be resolved here.", "Spins at the conduction edge: the band's two branches lie within 1 meV of each other. The edge lies 0.145 Å⁻¹ from the zone-boundary point k = (0.5, 0.5, 0.5), where time reversal makes them meet, and 294 meV lower than the band there. That is more than the splitting, so the edge has been moved by something else, and no linear coefficient describes it.", "The remaining notes are on the crystal's structure and ground state.", "At its size, the gap in r²SCAN is typically 20 to 40% too narrow, by our tests, and can be under half the real one."]}, "run_times": {"this_property": ["r²SCAN+SOC single point with band energies (32 atoms, 24 k-points, with a search for the band edges over many further k-points): 3.3 min on 16 vCPUs (AMD EPYC)."]}}